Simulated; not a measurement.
{"formula": "BaAlRuO6", "space_group": "P312", "property": "dielectric response", "method": {"name": "r²SCAN finite displacements for the vibrations and the Born charges, by forces and Berry phases, and HSE06 perturbation theory for the electronic permittivity, at 0 K, in its magnetic order and averaged over that order's domains", "program": "dft", "known_error": "In our tests of this method on magnetic insulators in which HSE06 gave a value, most of them with a U, the electronic permittivity was typically 5% from the measured one (12 crystals, whose mean errors reached 10%), and the static one typically 7% (15, many measured at room temperature, whose mean errors reached 21%), but no tested crystal had a moment on a 4d or 5d metal."}, "notes": ["Perturbation theory here doesn't take r²SCAN with spin, so the electronic permittivity is HSE06's, on the same structure.", "The indices and the reflectance, at normal incidence, hold well below the gap and above the vibrations, and the polarisability is by Clausius and Mossotti's relation. A single permittivity is a mean over directions, and the single index and the reflectance follow from the mean electronic permittivity. The principal indices are listed lowest first, and the birefringence is their spread.", "Tensors have x along a and y in the plane of a and b, and a Born tensor is that of the atom at its site's listed position, with a row for each direction of the field.", "The listed frequencies are harmonic, at Γ and transverse, with each degenerate set given once. Stability away from Γ wasn't calculated.", "The static permittivity is for a cell that keeps its shape, so it leaves out any part from a piezoelectric strain.", "The remaining notes are on the crystal's structure and ground state.", "r²SCAN can choose the wrong magnetic order, or give one to a crystal that really has none."], "caution": "Some of these results are doubtful; see the notes after them.", "values": {"static_permittivity": 14.5, "electronic_permittivity": 4.52, "ionic_permittivity": 9.96, "refractive_index": 2.13, "principal_refractive_indices": [1.969, 2.201, 2.201], "birefringence": 0.232, "reflectance_below_the_gap": 0.13, "electronic_polarisability_Å3_per_formula_unit": 16.2, "static_permittivity_tensor": [[15.0, 0, 0], [0, 15.0, 0], [0, 0, 13.5]], "electronic_permittivity_tensor": [[4.84, 0, 0], [0, 4.84, 0], [0, 0, 3.88]], "born_charges_e": [{"site": "Ba", "mean": 3.06, "tensor": [[2.7, 0, 0], [0, 2.7, 0], [0, 0, 3.78]]}, {"site": "Al", "mean": 2.99, "tensor": [[4.25, 0, 0], [0, 4.25, 0], [0, 0, 0.48]]}, {"site": "Ru", "mean": 4.93, "tensor": [[5.15, 0, 0], [0, 5.15, 0], [0, 0, 4.49]]}, {"site": "O", "mean": -1.83, "tensor": [[-1.37, -0.53, 0.48], [-0.49, -2.67, 0.9], [0.52, 0.58, -1.46]]}], "infrared_active_frequencies_cm-1": [86, 89, 190, 210, 223, 317, 395, 443, 513, 574, 576, 677, 682], "permittivity_that_each_adds": [3.52, 2.38, 0.0, 0.37, 0.16, 0.64, 0.06, 0.66, 1.28, 0.08, 0.49, 0.1, 0.22], "other_optical_frequencies_cm-1": [205, 650, 747], "highest_polar_longitudinal_frequency_cm-1": 748}, "structure": {"cell": {"a": 5.073, "c": 5.644}, "sites": [["Ba", "1a", 0, 0, 0], ["Al", "1d", "1/3", "2/3", 0.5], ["Ru", "1f", "2/3", "1/3", 0.5], ["O", "6l", 0.411, 0.0017, 0.6932]], "relaxed_in": "r²SCAN", "starting_structure": "a calculated one from the Alexandria database"}, "ground_state": {"method": "r²SCAN", "program": "dft", "energy_above_hull_meV_per_atom": 95, "magnetic_order": "antiferromagnetic"}, "notes_on_the_results": {"notes": ["Of the 9.96 that the ions add to the mean permittivity, 3.52 comes from the vibration at 86 cm⁻¹ (kinetic energy 61% Ba, 18% O and 16% Ru), 2.38 from that at 89 cm⁻¹ (50% Ba and 40% O) and 1.28 from that at 513 cm⁻¹ (85% O and 13% Al). The polar vibrations' mean frequency, weighted by what each adds and taken over inverse squares, is 111 cm⁻¹.", "The lowest optical vibration's kinetic energy is 61% Ba, 18% O and 16% Ru, and the highest one's 100% O.", "Where the gap without exact exchange is narrow or closed, as it is here, HSE06's electronic permittivity can be far off.", "For comparison, the crystal was relaxed again and calculated wholly in PBEsol, with a U of 3.5 eV on Ru. Its volume there is 1.3% smaller. Its gap on the k-mesh is then 0.61 eV. That gives a mean electronic permittivity of 6.65 and a static one of 17.4, with the lowest vibration at 85 cm⁻¹. That relaxation, and any run in PBEsol with phonons or Berry phases, count in this record's times, but not in its values.", "The remaining notes are on the crystal's structure and ground state.", "Without a U, the gap in r²SCAN of a compound with moments on an open d shell can be several times too narrow.", "The ground state leaves out spin–orbit coupling, which is strong on Ru, and can change or remove the moments, and with them the order and any gap."]}, "run_times": {"this_property": ["r²SCAN finite-difference Γ-point phonons with their ground state (18 atoms, 144 k-points, spin-polarised): 10 min on 16 vCPUs (Intel Xeon).", "r²SCAN single point with Berry-phase polarisation, 28 runs (18 atoms, 8×8×8 k-mesh, spin-polarised): 88 s to 3.3 min each on 16 vCPUs (Intel Xeon), summing to 65 min.", "HSE06 single point (18 atoms, 36 k-points, spin-polarised): 73 s on 16 vCPUs (Intel Xeon).", "HSE06 DFPT permittivity and Born charges with their ground state (18 atoms, 36 k-points, further k-points of its own for the field's response, spin-polarised): 8.4 min on 32 vCPUs (Intel Xeon).", "PBEsol+U single point, 4 runs (18 atoms, spin-polarised): from 20 s (24 k-points, light settings) to 30 s (36 k-points) on 4 vCPUs (Intel Xeon), summing to 98 s.", "PBEsol+U single point, 2 runs (18 atoms, spin-polarised): 41 s (192 k-points) and 47 s (168 k-points) on 16 vCPUs (Intel Xeon).", "PBEsol+U search for the lowest filling of the orbitals, 2 runs (18 atoms, 12 k-points, spin-polarised, light settings): 7 to 11 s each on 4 vCPUs (Intel Xeon).", "PBEsol+U relaxation (18 atoms, 80 k-points, spin-polarised, 6 steps): 30 s on 16 vCPUs (Intel Xeon).", "PBEsol+U single point with band energies, 2 runs (18 atoms, 168 k-points, spin-polarised): 47 s (bands at 27 k-points) and 64 s (bands at 161 k-points) on 16 vCPUs (Intel Xeon).", "PBEsol+U DFPT Γ-point phonons, permittivity and Born charges with their ground state (18 atoms, 168 k-points, further k-points of its own for the field's response, spin-polarised): 5.2 min on 16 vCPUs (Intel Xeon).", "Together these used 28 vCPU-hours."]}}